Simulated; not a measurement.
{"formula": "C5H3N2S2", "space_group": "P2_1", "property": "Bader charges", "method": {"name": "r²SCAN+rVV10, with Bader's analysis of the density", "program": "our DFT code", "known_error": "In our tests on over 100 crystals, our DFT code's and VASP's mean charges of an element differed by 0.01 e in the median, and by about 0.3 e at most, in perchlorates, where our DFT code's match a calculation with all the electrons."}, "notes": ["Sites are numbered by element in the order of the structure's list, and are given only where an element's atoms differ by 0.05 e or more.", "A Bader charge is not an oxidation state: in a salt it's usually smaller, and in an alloy it also counts how the atoms share the space.", "Our own script averages the atoms' charges, and gives any maximum of the density on a bond between two like atoms of a non-metal or metalloid to those atoms.", "The remaining notes are on the crystal's structure and ground state.", "A measured crystal that otherwise matches it is reported with a distortion to a lower symmetry, which the calculated one lacks.", "r²SCAN+rVV10 can choose the wrong magnetic order, or give one to a crystal that really has none."], "caution": "The crystal's structure or ground state is in some doubt; see the notes after the results.", "values": {"mean_charges_e": {"C": 0.16, "H": 0.09, "N": -1.3, "S": 0.78}, "charges_of_unlike_sites_e": {"C1": 0.02, "C2": -0.22, "C3": -0.01, "C4": 0.46, "C5": 0.53, "N1": -1.32, "N2": -1.27}, "mean_basin_volumes_Å3": {"C": 9.8, "H": 5.8, "N": 15.9, "S": 20.0}}, "structure": {"cell": {"a": 3.464, "b": 14.319, "c": 5.787, "beta": 104.62}, "sites": [["C", "2a", 0.0175, 0.9663, 0.6016], ["C", "2a", 0.073, 0.8723, 0.661], ["C", "2a", 0.1139, 0.0305, 0.7866], ["C", "2a", 0.224, 0.8484, 0.9037], ["C", "2a", 0.2633, 0, 0.0202], ["H", "2a", 0.0737, 0.1043, 0.7493], ["H", "2a", 0.0969, 0.4882, 0.5817], ["H", "2a", 0.3391, 0.05, 0.1661], ["N", "2a", 0.1094, 0.692, 0.6696], ["N", "2a", 0.3206, 0.9097, 0.0809], ["S", "2a", 0.02, 0.2772, 0.5273], ["S", "2a", 0.2666, 0.7277, 0.9477]], "relaxed_in": "r²SCAN+rVV10", "starting_structure": "a measured one from the Crystallography Open Database"}, "ground_state": {"method": "r²SCAN+rVV10", "program": "our DFT code", "energy_above_hull_meV_per_atom": 342, "magnetic_order": "antiferromagnetic"}, "notes_on_the_results": {"notes": ["The remaining notes are on the crystal's structure and ground state.", "Its volume ends 7% smaller than in the measured structure from which it began. The calculation leaves out thermal and zero-point expansion.", "The crystal's relaxation began in space group P2_1 with 48 atoms in the primitive cell, and ended within 0.03 Å of a smaller cell in that group.", "Where a spin is spread over several atoms, as here, the gap in r²SCAN+rVV10 was typically about half of HSE06's in our tests."]}, "run_times": {"this_property": ["Our DFT code, r²SCAN+rVV10 single point with Bader charges (48 atoms, 80 k-points, spin-polarised): 5.4 min on 16 vCPUs (Intel Xeon)."]}}